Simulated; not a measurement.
{"formula": "PtSe2", "space_group": "P-3m1", "property": "the gap's shift by zero-point motion and by warming, and its slope", "method": {"name": "the gap with temperature, starting from the crystal as relaxed in r²SCAN", "program": "VASP 6.6.1; our DFT code; the learned potential PET-OMAD; the learned potential PET-MAD", "settings": {"functional": "r2SCAN"}, "run_in": "r²SCAN", "in_general": "Second-order perturbation theory (Allen, Heine and Cardona, non-adiabatic) shifts the ground state's band edges by PBEsol's or r²SCAN's harmonic phonons, corrected for long polar waves. Thermal expansion comes from a learned potential, which relaxes the crystal itself, and its effect from the ground state's method. Anharmonicity, spin–orbit coupling and excitons are omitted. PBE's zero-point shifts mostly lie within 25% of measured ones (Miglio and others, 2020), and slopes are usually too gentle. A run that names no functional takes r²SCAN where the tool allows that for the crystal, and otherwise PBEsol. In our tests on 15 crystals, r²SCAN's zero-point shifts were 40% over measured ones at the median. PBEsol's shifts are ABINIT's or Quantum ESPRESSO 7.5's, with our own pseudopotentials. r²SCAN's are VASP's, from displaced supercells. Our scripts join the sums and work out α, the expansion, supercells' force constants and, outside ABINIT, the longest waves."}, "structure": {"cell": {"a": 3.717, "c": 5.831}, "sites": [["Pt", "1a", 0, 0, 0], ["Se", "2d", "1/3", "2/3", 0.2249]], "relaxed_in": "r²SCAN", "starting_structure": "a measured one from the Crystallography Open Database"}, "values": {"zero-point_shift_of_the_gap_with_r²SCAN's_phonons_in_meV": null, "shift_of_the_gap_at_300_K_from_the_static_crystal's_with_r²SCAN's_phonons_in_meV": null, "change_of_the_gap_with_temperature_near_300_K_with_r²SCAN's_phonons_in_meV/K": null, "change_of_the_gap_with_temperature_near_300_K_at_a_fixed_lattice_with_r²SCAN's_phonons_in_meV/K": -0.333, "zero-point_shift_of_the_gap_at_a_fixed_lattice_with_r²SCAN's_phonons_in_meV": -28, "shift_of_the_gap_at_300_K_at_a_fixed_lattice_with_r²SCAN's_phonons_in_meV": -108, "band_gap_at_300_K_with_r²SCAN's_phonons_in_eV": null, "Fröhlich_coupling_α_of_the_more_strongly_coupled_carrier_with_r²SCAN's_phonons": 0.1}, "notes_on_the_results": {"notes": ["The gap with temperature, by the non-adiabatic theory of Allen, Heine and Cardona in VASP, with r²SCAN's electrons and harmonic phonons in the ground state's own cell. Between the ground state's band edges this calculation has a gap of 0.54 eV.", "At a fixed lattice, zero-point motion moves the valence edge (at a point near k = (0.01, 0.11, 0.05)) by +12 meV and the conduction edge (at a point near k = (0, 0.27, 0.32)) by −15, and so the gap by −28. At 300 K these are +64, −44 and −108 meV.", "For comparison, the long-range field of polar phonons alone would bind a hole by 2 meV (α = 0.08, with ⟨√m⟩² = 1.2 electron masses), and an electron by 1 meV (α = 0.036, with ⟨√m⟩² = 0.25 electron masses). That is Fröhlich's αħω, with ε∞ = 15.1, ε₀ = 15.9 and a mean polar phonon of 28 meV. The Born charges and ε∞ are by perturbation theory in our DFT code, with r²SCAN.", "The phonons' mean energy is 20 meV. The atoms' root mean square displacements along one axis at 0 and 300 K are, in pm: Se 4.0 and 11.4; Pt 3.1 and 10.6.", "The crystal distorts, or has imaginary modes at rest or under a slight strain, in the learned potential PET-OMAD, which relaxes the structure in place of DFT. The thermal expansion is by the quasi-harmonic approximation to first order, in the learned potential PET-MAD, on a structure that the potential relaxed and DFT didn't. Put on the ground state's own cell, it changes the volume by +0.16% at 0 K and +0.59% at 300 K, by which temperature it has changed a by +0.01% and c by +0.56%. In r²SCAN that moves the gap by +4 and +32 meV, with a slope of +0.105 meV/K near 300 K. That expansion may be far off, as the learned potential that gives it has no dispersion, which layers, chains and molecules need.", "At a fixed lattice, the gap changes by −0.333 meV/K near 300 K. With the expansion's +4 and +32 meV, its shifts at 0 and 300 K would be −23 and −76 meV, with a slope of −0.228 meV/K, but those totals count as no value.", "The phonons were calculated in one supercell, of 108 atoms and with one wave vector for its electrons, and interpolated to a mesh of 30×30×32, with a correction for longer polar waves. Halving that mesh moves the shifts at 0 and 300 K by 1 and 2 meV, and the slope by 0.01 meV/K. A few long sound waves come out imaginary or next to zero from the interpolation, and the imaginary ones are left out. Spin–orbit coupling is left out, which with Pt can change an edge and its shift.", "In a first supercell, of 54 atoms, a phonon branch came out imaginary or nearly so between the calculated wave vectors, so the run was repeated in one of 108 atoms, whose result this is. The first supercell's shifts at a fixed lattice, at 0 and 300 K, were −28 and −141 meV, with a slope of −0.442 meV/K."]}, "run_times": {"this_calculation": ["Our DFT code, r²SCAN single point, 5 runs (3 atoms): from 3 s (450 k-points) to 3 s (700 k-points) on 4 vCPUs (AMD EPYC), summing to 15 s.", "Our DFT code, r²SCAN DFPT permittivity and Born charges with their ground state (3 atoms, 450 k-points, 2,112-point k-mesh for the field's response in a reduced basis): 84 s on 16 vCPUs (AMD EPYC).", "The learned potential PET-OMAD, relaxation (3 atoms): 11 s on 4 vCPUs (AMD EPYC).", "The learned potential PET-MAD, relaxation, and quasi-harmonic phonons in supercells (3-atom unit cell): 66 s on 4 vCPUs (AMD EPYC).", "Our DFT code, r²SCAN single point with band energies, 7 runs (3 atoms, 450 k-points): from 3 s (bands at 43 k-points) to 6 s (bands at 11 k-points) on 4 vCPUs (AMD EPYC), summing to 29 s."]}}